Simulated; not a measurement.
{"formula": "Rb3CePu2O9", "space_group": "Cm", "property": "relaxed structure and formation energy", "method": {"name": "r²SCAN+U (U = 1 eV on Ce and 1 eV on Pu)", "program": "dft", "known_error": "On 18 oxides and halides of Np and Pu in our tests, each left out of the fit of its elements' energies, it missed measured formation enthalpies by 0.04 eV per atom on average, but, partly against estimated enthalpies, it put some halides 0.05 to 0.27 too low."}, "notes": ["A learned potential took the relaxation's first steps, and DFT finished it. No distortion of lower symmetry was looked for, except any that an order of spins or orbitals brings, so the crystal may be unstable against one.", "The values with spin–orbit coupling rest on a further run, with no atom moved and the spins started along c. All the others leave it out.", "The hull is built from a list of measured and predicted phases of these elements, in the same method. Most of those were relaxed by a learned potential and then loosely by DFT, which in a few left the potential's cell as it was.", "The energies of the metals with a U, and of O₂, F₂ and Cl₂, each have a shift that is fitted to measured formation enthalpies.", "The density takes Pu's mass number as 244.", "A label such as Rb1 counts that element's sites, in the structure's order.", "The formation energy is relative to bcc Rb, Ce's fitted energy, Pu's fitted energy and O₂'s fitted energy.", "Our list of phases has no other structure of this formula, so none was compared.", "The moments on plutonium are the spins alone, without the orbital moment, which opposes the spin and is usually as large or larger. The real moments on plutonium, and their order, may be quite different, or they may vanish.", "Plutonium has no stable isotope, so this crystal is radioactive.", "Its gap is called direct or indirect in the zone of the magnetic cell, which is twice as large as the crystal's primitive cell and folds its bands.", "The formation energy isn't corrected for spin–orbit coupling.", "In our tests on UO₂, CeO₂ and CeF₃, the gap in r²SCAN+U was about 1 to 3 eV too narrow (against the measured gaps in Chen and Kaltsoyannis, J. Phys. Chem. C 126, 11426, 2022; Lukens et al., Chemical Science, 2023; and Itoh et al., Journal of Luminescence, 2009).", "With spin–orbit coupling a gap in r²SCAN+U is usually too narrow, so it needn't be nearer the real one than the gap without.", "r²SCAN+U can choose the wrong magnetic order, or give one to a crystal that really has none.", "With a U, an order of the f orbitals can distort a crystal far more than it really does."], "caution": "Some of these results are doubtful; see the notes after them.", "values": {"formation_energy_eV_per_atom": -2.766, "energy_above_hull_meV_per_atom": 58, "band_gap_eV": 1.35, "gap_is_direct": false, "least_direct_gap_eV": 1.37, "density_g_per_cm3": 6.85, "volume_Å3_per_atom": 16.63, "magnetic_order": "antiferromagnetic", "kind_of_order_is_decided_in_this_method": true, "net_moment_μB_per_formula_unit": 0.0, "band_gap_with_spin_orbit_eV": 1.16, "dimensions_of_bonding": 3, "is_polar": true, "nearest_neighbours_Å": {"Pu–O": 1.93, "Ce–O": 2.11, "Rb–O": 3.0}, "neighbours": {"Rb1, Rb2 and Rb3": "12 O at 3.00 to 3.17 Å [RbO₁₂ cuboctahedron]", "Ce": "6 O (3 at 2.11 to 2.13 and 3 at 2.43 to 2.51 Å) [CeO₆ octahedron, uneven bonds, angles 86 to 96°]", "Pu1": "6 O (4 at 1.99, 1 at 2.19 and 1 at 2.43 Å) [PuO₆ octahedron, uneven bonds]", "Pu2": "6 O (2 at 1.93 to 1.94 and 4 at 2.21 to 2.36 Å, the nearest two 180° apart) [PuO₆ octahedron, uneven bonds]", "O1 and O4": "1 Ce at 2.11 to 2.13 Å, 1 Pu at 2.19 to 2.21 Å and 4 Rb at 3.00 to 3.15 Å", "O2 and O5": "2 Pu (1 at 1.94 to 1.99 and 1 at 2.36 to 2.43 Å) (176° apart) and 4 Rb at 3.04 to 3.17 Å", "O3 and O6": "1 Pu at 1.93 to 1.99 Å, 1 Ce at 2.43 to 2.51 Å and 4 Rb at 3.03 to 3.16 Å"}, "shortest_distances_of_other_pairs_Å": {"Rb–Ce": 3.69, "Rb–Pu": 3.75}, "lowest_mixture_of_other_formulas": [{"formula": "Rb2PuO4", "space_group": "I4/mmm", "share_of_atoms": 0.7, "formation_energy_eV_per_atom": -2.441, "structure_is_from": "the Materials Project"}, {"formula": "CePuO4", "space_group": "R-3m", "share_of_atoms": 0.2, "formation_energy_eV_per_atom": -3.693, "structure_is_from": "Alexandria"}, {"formula": "CeO2", "space_group": "Fm-3m", "share_of_atoms": 0.1, "formation_energy_eV_per_atom": -3.768, "structure_is_from": "the Materials Project"}], "energy_above_that_mixture_meV_per_atom": 58}, "structure": {"cell": {"a": 10.717, "b": 6.166, "c": 7.55, "beta": 90.03}, "sites": [["Rb", "2a", 0, 0, 0], ["Rb", "2a", 0.3311, 0, 0.6648], ["Rb", "2a", 0.6643, 0, 0.3358], ["Ce", "2a", 0.0057, 0, 0.5028], ["Pu", "2a", 0.3303, 0, 0.1657], ["Pu", "2a", 0.6637, 0, 0.8342], ["O", "2a", 0.1602, 0, 0.326], ["O", "2a", 0.5194, 0, 0.9891], ["O", "2a", 0.8084, 0, 0.6817], ["O", "4b", 0.0755, 0.2456, 0.6712], ["O", "4b", 0.2589, 0.2283, 0.0083], ["O", "4b", 0.4053, 0.2267, 0.3199]], "relaxed_in": "r²SCAN+U (U = 1 eV on Ce and 1 eV on Pu)", "before_relaxation": {"source": "a calculated one from the Alexandria database", "space_group": "P-3m1", "cell": {"a": 6.143, "c": 7.533}, "sites": [["Rb", "1a", 0, 0, 0], ["Rb", "2d", "1/3", "2/3", 0.336], ["Ce", "1b", 0, 0, 0.5], ["Pu", "2d", "1/3", "2/3", 0.8375], ["O", "3e", 0.5, 0, 0], ["O", "6i", 0.1735, 0.8265, 0.6767]]}}, "notes_on_the_results": {"notes": ["The crystal's relaxation began in space group P-3m1 with 15 atoms in the primitive cell, and didn't keep that symmetry.", "Through its 6 O, Ce shares corners with 6 Pu. Through its 6 O, each Pu shares corners with 3 Ce and 3 Pu (Pu–O–Pu 176°). That count leaves out Rb.", "Occupations of the f shells' natural orbitals, out of 1 for each spin, with U = 1 eV on Ce and 1 eV on Pu: Ce, majority 0.11 × 2, 0.10, 0.07, 0.04 × 2, 0.00 and minority 0.11, 0.09, 0.08, 0.06, 0.04 × 2, 0.00; Pu1, majority 0.99, 0.98, 0.55, 0.48, 0.26, 0.23, 0.19 and minority 0.32, 0.31, 0.17, 0.16, 0.13, 0.09, 0.00; Pu2, majority 0.99, 0.98, 0.97, 0.55, 0.24, 0.23, 0.11 and minority 0.30, 0.17, 0.16, 0.08, 0.06, 0.04, 0.00. These 5f orbitals are found without spin–orbit coupling, which would mix them, so the real states are combinations of them.", "The electrons with a U may settle in several states, and this is the lowest that a search found in this cell. The orbitals with a U have less symmetry than the starting structure, and the atoms were free to follow."]}, "run_times": {"relaxation_and_ground_state": ["The learned potential PET-OMat, first guess at the structure, which DFT may not use (15 atoms): 10 s on 4 vCPUs (AMD EPYC).", "r²SCAN+U single point, 13 runs (15 atoms): from 44 s to 3.3 min (both of those: 36 k-points, spin-polarised) on 4 vCPUs (Intel Xeon), summing to 24 min.", "r²SCAN+U single point, 13 runs (spin-polarised): from 40 s (15 atoms, 36 k-points) to 3.9 min (30 atoms, 16 k-points, light settings) on 16 vCPUs (Intel Xeon), summing to 22 min.", "r²SCAN+U search for the lowest filling of the orbitals, 3 runs (spin-polarised, light settings): from 1.8 min (30 atoms, 6 k-points) to 7.6 min (15 atoms, 18 k-points) on 4 vCPUs (Intel Xeon), summing to 15 min.", "r²SCAN+U relaxation, 6 runs (spin-polarised): from 4.0 min (15 atoms, 180 k-points, 2 steps) to 43 min (15 atoms, 36 k-points, 29 steps) on 16 vCPUs (Intel Xeon), summing to 91 min.", "r²SCAN+U relaxation, with its SCF unconverged, 2 runs (15 atoms, spin-polarised): 2.1 min (48 k-points) and 11 min (36 k-points, 12 steps) on 16 vCPUs (Intel Xeon).", "r²SCAN+U single point with band energies, 4 runs (30 atoms, spin-polarised): from 93 s (12 k-points, bands at 12 k-points) to 14 min (90 k-points, bands at 82 k-points) on 16 vCPUs (Intel Xeon), summing to 32 min.", "r²SCAN+U+SOC single point with band energies (30 atoms, 12 k-points, bands at 12 k-points): 11 min on 16 vCPUs (Intel Xeon).", "r²SCAN+U+SOC single point with band energies (30 atoms, 12 k-points, with a search for the band edges over many further k-points): 88 min on 32 vCPUs (Intel Xeon).", "Together these used 95 vCPU-hours."]}}